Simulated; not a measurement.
{"formula": "NbSeI", "space_group": "R3m", "property": "effective masses", "method": {"name": "r²SCAN+rVV10 without spin–orbit coupling or phonons, as the bare bands' conductivity masses, averaged over each edge's carriers at 300 K", "program": "The DFT code and BoltzTraP2 26.3.1", "known_error": "We have no test on magnets or on bands as narrow as its electrons' and holes', whose masses depend strongly on the functional, and whose real carriers often hop as small polarons."}, "notes": ["A carrier's mass is the harmonic mean over directions.", "The distance to the next band is the least at one k-point, among the states within 0.1 eV of the edge.", "A density-of-states mass is that of one band with both spins which would hold as many carriers.", "Spin–orbit coupling on its heavy atoms can change the masses markedly.", "The moments are held in their order, which a real crystal may have lost at 300 K. Another order, even of nearly the same energy, can halve or double a heavy mass.", "Coordinates of k are in the reciprocal axes of the conventional cell.", "The remaining notes are on the crystal's structure and ground state.", "Without a U, the gap in r²SCAN+rVV10 of a compound with moments on an open d shell can be several times too narrow.", "r²SCAN+rVV10 can choose the wrong magnetic order, or give one to a crystal that really has none."], "caution": "Some of these results are doubtful; see the notes after them.", "values": {"electron_mass_mₑ": 3.8, "electron_masses_by_direction_mₑ": {"in the ab plane": 3.9, "along c": 3.7}, "electron_density_of_states_mass_mₑ": 4.0, "effective_density_of_conduction_states_at_300_K_per_cm3": 2e+20, "conduction_bottom_at": "zone-boundary point k = (0, 0.5, 1)", "distance_to_the_next_conduction_band_of_its_spin_eV": 0.13, "distance_to_the_conduction_bottom_of_the_other_spin_eV": 0.16, "hole_mass_mₑ": 13, "hole_masses_by_direction_mₑ": {"in the ab plane": 11, "along c": 24}, "hole_density_of_states_mass_mₑ": 12, "effective_density_of_valence_states_at_300_K_per_cm3": 1e+21, "valence_top_at": "near k = (0.29, 0.29, 0.14)", "distance_to_the_next_valence_band_of_its_spin_eV": 0.0, "distance_to_the_valence_top_of_the_other_spin_eV": 0.22}, "structure": {"cell": {"a": 7.74, "c": 18.4}, "sites": [["Nb", "3a", 0, 0, 0], ["Nb", "9b", 0.1348, 0.8652, 0.8785], ["Se", "3a", 0, 0, 0.7804], ["Se", "9b", 0.1548, 0.8452, 0.6165], ["I", "3a", 0, 0, 0.2848], ["I", "9b", 0.1626, 0.8374, 0.1165]], "relaxed_in": "r²SCAN+rVV10", "starting_structure": "a measured one from the Crystallography Open Database"}, "ground_state": {"method": "r²SCAN+rVV10", "program": "dft", "energy_above_hull_meV_per_atom": 0, "magnetic_order": "ferromagnetic", "kind_of_order_is_decided_in_this_method": false}, "notes_on_the_results": {"notes": ["The gap of these bands, 0.55 eV, is well under HSE06's, 1.10, so their edges may be other states than the real ones, or have other shapes.", "The remaining notes are on the crystal's structure and ground state.", "The crystal's relaxation began in space group F-43m with 12 atoms in the primitive cell, and didn't keep that symmetry.", "The magnetic order is undecided, since the lowest states are too close to rank with confidence."]}, "run_times": {"this_property": ["r²SCAN+rVV10 single point with band energies, 5 runs (12 atoms, 5×5×5 k-mesh, spin-polarised): from 14 s (bands at 1 k-point) to 80 s (bands at 320 k-points) on 16 vCPUs (AMD EPYC), summing to 4.1 min.", "BoltzTraP2, band interpolation and Boltzmann transport (12 atoms, 8 bands, 101 irreducible k-points): 4 s on 4 vCPUs (AMD EPYC).", "Together these used 65 vCPU-minutes."]}}